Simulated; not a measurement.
{"formula": "C8H20Br2N2", "space_group": "P2_1/c", "property": "refractive index and optical absorption", "method": {"name": "r²SCAN+rVV10 by independent particles, moved to HSE06's gap, without excitons, local fields, phonons or spin–orbit coupling", "program": "dft", "known_error": "In our tests on three crystals of molecules or rare-gas atoms the refractive index was 6 to 9% too high, partly because their relaxed cells are denser than the measured ones."}, "notes": ["The onsets rest on HSE06's gap, which is too narrow in such crystals, and leave out excitons, which lower a real edge and so take back much of that error, or reverse it. In our two tests, that gap lay 0.3 and 0.4 eV above the measured edge of absorption.", "The remaining notes are on the crystal's structure and ground state.", "In a crystal of molecules, the gap in r²SCAN+rVV10 was typically 35 to 45% narrower than by G₀W₀ in our tests."], "caution": "Some of these results are doubtful; see the notes after them.", "values": {"refractive_index_at_long_wavelengths": 1.7, "electronic_permittivity": 2.88, "refractive_index_at_589_nm": 1.72, "refractive_index_at_589_nm_by_polarisation": {"along b": 1.71, "at 5° from a": 1.72, "nearly perpendicular to the ab plane": 1.72}, "birefringence_at_long_wavelengths": 0.01, "birefringence_at_589_nm": 0.01, "abbe_number": 47, "onset_of_direct_absorption_at_1_per_μm_eV": 6.27, "onset_above_band_gap_eV": 0.06, "onset_of_direct_absorption_at_10_per_μm_eV": 6.43, "direct_absorption_at_589_nm_per_μm": 0, "efficiency_of_an_ideal_solar_cell_0.5_μm_thick_by_direct_absorption_percent": 0.0}, "structure": {"cell": {"a": 5.852, "b": 8.365, "c": 11.067, "beta": 92.42}, "sites": [["C", "4e", 0.1111, 0.0707, 0.1051], ["C", "4e", 0.1297, 0.2458, 0.4296], ["C", "4e", 0.1383, 0.6957, 0.913], ["C", "4e", 0.2059, 0.5757, 0.5453], ["H", "4e", -0.0062, 0.0394, 0.1757], ["H", "4e", 0.0041, 0.624, 0.8682], ["H", "4e", 0.0213, 0.1683, 0.3725], ["H", "4e", 0.2142, 0.1661, 0.8744], ["H", "4e", 0.2406, 0.6244, 0.9775], ["H", "4e", 0.2515, 0.1412, 0.1457], ["H", "4e", 0.2557, 0.1751, 0.4817], ["H", "4e", 0.2468, 0.7479, 0.3477], ["H", "4e", 0.2951, 0.6504, 0.6132], ["H", "4e", 0.3238, 0.545, 0.475], ["N", "4e", 0.0228, 0.6757, 0.4826], ["Br", "4e", 0.3996, 0.515, 0.2008]], "relaxed_in": "r²SCAN+rVV10", "starting_structure": "a measured one from the Crystallography Open Database"}, "ground_state": {"method": "r²SCAN+rVV10", "program": "dft", "energy_above_hull_meV_per_atom": 132, "magnetic_order": "none"}, "notes_on_the_results": {"notes": ["Every transition is moved up by 0.80 eV, which makes the least direct gap 6.27 eV, as in HSE06. The band gap in HSE06 is 6.22 eV, and without phonons nothing is absorbed between the two.", "The transition across r²SCAN+rVV10's least direct gap, at Γ, is allowed: its Kane energy 2|p|²/m is 1.82 eV, as a mean over polarisations. That is summed over the 2 transitions within about 0.03 eV of the lowest.", "Some polarisation reaches 1 per μm at 6.27 eV, and at 6.47 eV all of them do, a spread of 0.20 eV. The first polarisation lies along b and the last at 17° from a, 90° apart.", "Up to 13 eV, the mean ε₂, smoothed by 0.1 eV, has peaks of 2.9 at 7.4 eV, 2.9 at 8.6 eV and 4.2 at 12.5 eV.", "Spin–orbit coupling, which is left out, narrows the band gap by 0.09 eV, and may move the onsets by as much."]}, "run_times": {"this_property": ["HSE06 single point with band energies (64 atoms, 18 k-points, bands at 7 k-points): 34 s on 16 vCPUs (AMD EPYC).", "r²SCAN+rVV10 single point with independent-particle optics (64 atoms, 36 k-points, 18-point k-mesh for the optics, 217 bands, k·p interpolation between the k-points): 39 s on 16 vCPUs (AMD EPYC).", "r²SCAN+rVV10 single point with independent-particle optics (64 atoms, 36 k-points, 1 k-point for the optics, 98 empty bands): 26 s on 16 vCPUs (AMD EPYC).", "Together these used 26 vCPU-minutes."]}}